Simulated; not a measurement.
{"formula": "La2RhSi3", "space_group": "P6/mmm", "property": "electric field gradients and quadrupole couplings", "method": {"name": "r²SCAN", "program": "dft", "known_error": "In our tests on 74 crystals, 83 quadrupole couplings of various elements lay typically 10% from the measured ones, and within 25% four times in five, though small ones can be far off."}, "notes": ["The gradients are for atoms at rest. Vzz is the tensor's principal value of largest size. A coupling is the size of eQVzz/h, for the isotope's tabulated quadrupole moment Q (Stone, IAEA, INDC(NDS)-0833, 2021). A site's number counts its element's sites in the structure's order."], "caution": "Some of these results are doubtful; see the notes after them.", "structure": {"cell": {"a": 8.295, "c": 4.369}, "sites": [["La", "1a", 0, 0, 0], ["La", "3f", 0.5, 0, 0], ["Rh", "2d", "1/3", "2/3", 0.5], ["Si", "6m", 0.1667, 0.3334, 0.5]], "relaxed_in": "r²SCAN", "starting_structure": "a calculated one from the Alexandria database"}, "values": {"sites": {"La1": {"Vzz_1e21_V_per_m2": 1.97, "asymmetry": 0.0, "Vzz_axis": "along c", "isotope": "139La", "quadrupole_coupling_size_MHz": 9.79, "highest_NQR_line_MHz": 2.1}, "La2": {"Vzz_1e21_V_per_m2": -7.49, "asymmetry": 0.2, "Vzz_axis": "along c", "isotope": "139La", "quadrupole_coupling_size_MHz": 37.3, "highest_NQR_line_MHz": 7.96}, "Rh": {"Vzz_1e21_V_per_m2": 15.8, "asymmetry": 0.0}, "Si": {"Vzz_1e21_V_per_m2": 1.77, "asymmetry": 0.89}}}, "ground_state": {"method": "r²SCAN", "program": "dft", "energy_above_hull_meV_per_atom": 0, "magnetic_order": "none"}, "notes_on_the_results": {"notes": ["At Rh and Si, a coarser mesh of k-points may change the gradient by up to a quarter, or by 0.04 × 10²¹ V/m² where it is small.", "Where the asymmetry is near 1, Vzz's sign and axis say little."]}, "run_times": {"this_property": ["r²SCAN single point with electric field gradients (12 atoms, 960 k-points): 10 s on 16 vCPUs (AMD EPYC).", "r²SCAN single point with electric field gradients (12 atoms, 396 k-points): 19 s on 4 vCPUs (AMD EPYC).", "Together these used 3.9 vCPU-minutes."]}}